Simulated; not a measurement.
{"material": "amorphous B₀.₈La₀.₂O₁.₅ on GaN", "family": "amorphous insulators on GaN and silicon carbide", "design": {"channel": "GaN", "host": "B", "guest": "La", "share": 0.2, "nitrogen": 0}, "what": "band alignment of amorphous B₀.₈La₀.₂O₁.₅ on GaN(0001)", "method": "The line-up is the mean of 10 stacks in r²SCAN, and the insulator's edges are the median of 6 vibrating cells in dielectric-dependent PBE0. All were quenched with the learned potential PET-MAD. The channel's edges are HSE06's, with spin–orbit coupling. The code is our DFT code, but for the channel's lattice and spin–orbit shift and the permittivity, which are VASP's. The interfaces are abrupt, with no interlayer. A stack has a gap if r²SCAN gives it over 0.3 eV at its one k-point. The others are averaged in, and the barriers are unsound if they are the majority. The optical permittivity is from r²SCAN in VASP.", "check_against_measurements": {"summary": "Barriers for holes were compared with 18 photoemission values from three groups, mostly of simple oxides on GaN. A change of insulator within one group's values was 0.63 eV off, against 1.03 eV for predicting no change, but among the metal oxides alone it was hardly better than predicting no change. Barriers for electrons failed the same check (1.6 eV off, no better than no change), and oxynitrides, the interface's own dipole and the other properties are unchecked.", "properties": {"barrier for holes": {"bar": "missed, with an error in a change of 0.63 eV, where 0.5 was allowed and predicting no change gives 1.03", "least_change_taken_as_resolved": "0.65 eV"}}, "failed": {"barrier for electrons": "an error in a change of 1.63 eV, against a bar of 0.50 and 1.60 for predicting no change"}}, "known_limit": "Against 12 measured cases on GaN and SiC, ten of this method's conduction edges were within about 0.8 eV, as often high as low. MgO's was about 3 eV too low, and that of an oxide of Al and Ti 1.5 eV too high. So a change in the barrier for electrons between insulators was no better than predicting none.", "caveats": ["By our own rule, a cell is partly crystallised if its cations' strongest Bragg peak is over half a perfect crystal's. Glassy ones have 0.15 to 0.4 of it, and some lie between.", "The hybrid's gaps of these glasses can miss those of real films by about 2 eV either way. Silica's is 9.9 eV against a measured 8.9 (Afanas'ev and Stesmans, 2000), and MgO's barriers on GaN are 2.3 eV for holes and 0.1 for electrons, against a measured 1.2 and 2.8 (Supardan and colleagues, 2019)."], "percent_of_stacks_with_a_gap": 100.0, "channel_gap_ev": 3.154, "values": {"electron_barrier_ev": 3.482, "hole_barrier_ev": 1.448, "insulator_gap_ev": 8.084, "density_g_cm3": 3.041, "optical_permittivity": 2.579}, "standard_errors_of_sampling": {"electron_barrier_ev": 0.194, "hole_barrier_ev": 0.172, "insulator_gap_ev": 0.092, "density_g_cm3": 0.036, "optical_permittivity": 0.024}, "partly_crystallised_but_counted_with_the_rest": {"stacks": "0 of 10", "cells_of_the_glass": "0 of 6"}, "definitions": "The barrier for holes is the channel's valence edge less the insulator's, and that for electrons is the insulator's conduction edge less the channel's. By our own rule, the glass's valence edge passes over one filled level for every 20 anions, which in oxides usually puts it 0.2 to 0.7 eV under the highest, and with nitrogen can put it further. Its conduction edge passes over up to as many empty levels that are spread over fewer than ten atoms.", "run_times": ["r²SCAN and HSE06 on the channel's crystal in our DFT code (4 atoms): 11 s on 16 vCPUs (Intel Xeon).", "melt, quench and vibrations of the glass with PET-MAD, 6 runs (125 atoms): 1,100 to 3,054 s each on 4 vCPUs (AMD EPYC, Intel Xeon).", "r²SCAN relaxation of the glass in our DFT code, 6 runs (125 atoms): 341 to 1,145 s each on 16 vCPUs (AMD EPYC, Intel Xeon).", "levels of the glass in our DFT code, once with HSE06 and twice with dielectric-dependent PBE0, 6 runs (125 atoms): 296 to 749 s each on 16 vCPUs (AMD EPYC, Intel Xeon).", "melt and quench of the insulator on the channel with PET-MAD, 10 runs (302 atoms): 849 to 2,115 s each on 16 vCPUs (AMD EPYC, Intel Xeon).", "r²SCAN relaxation of the stack in our DFT code, 10 runs (392 atoms): 367 to 1,324 s each on 16 vCPUs (AMD EPYC, Intel Xeon)."]}